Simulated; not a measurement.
{"formula": "CuTeSe2", "space_group": "Cm", "property": "Bader charges", "method": {"name": "r²SCAN+rVV10, with Bader's analysis of the density", "program": "our DFT code", "known_error": "In our tests on over 100 crystals, our DFT code's and VASP's mean charges of an element differed by 0.01 e in the median, and by about 0.3 e at most, in perchlorates, where our DFT code's match a calculation with all the electrons."}, "notes": ["Sites are numbered by element in the order of the structure's list, and are given only where an element's atoms differ by 0.05 e or more.", "A Bader charge is not an oxidation state: in a salt it's usually smaller, and in an alloy it also counts how the atoms share the space.", "Our own script averages the atoms' charges, and gives any maximum of the density on a bond between two like atoms of a non-metal or metalloid to those atoms.", "Electrons between the atoms, as in an electride, count as an atom's unless the density has a maximum there.", "The values leave out spin–orbit coupling."], "caution": "The crystal's structure or ground state is in some doubt; see the notes after the results.", "structure": {"cell": {"a": 14.768, "b": 3.71, "c": 9.081, "beta": 125.97}, "sites": [["Cu", "2a", 0, 0, 0], ["Cu", "2a", 0.2231, 0, 0.8501], ["Te", "2a", 0.4019, 0, 0.3222], ["Te", "2a", 0.7295, 0, 0.4702], ["Se", "2a", 0.1866, 0, 0.0709], ["Se", "2a", 0.4327, 0, 0.0685], ["Se", "2a", 0.6519, 0, 0.6542], ["Se", "2a", 0.9381, 0, 0.6951]], "relaxed_in": "r²SCAN+rVV10", "starting_structure": "a calculated one from the Alexandria database"}, "values": {"mean_charges_e": {"Cu": 0.46, "Te": 0.47, "Se": -0.47}, "charges_of_unlike_sites_e": {"Se1": -0.51, "Se2": -0.5, "Se3": -0.44, "Se4": -0.41}, "mean_basin_volumes_Å3": {"Cu": 14.5, "Te": 30.9, "Se": 27.7}}, "ground_state": {"method": "r²SCAN+rVV10", "program": "our DFT code", "energy_above_hull_meV_per_atom": 96, "magnetic_order": "none"}, "notes_on_the_results": {"notes": ["The remaining notes are on the crystal's structure and ground state.", "The crystal's relaxation began in space group P1 with 8 atoms in the primitive cell, and ended within 0.03 Å of the higher symmetry of space group Cm.", "Started from a learned potential's guess instead, DFT relaxes the crystal into another form, with space group Pm and 24.17 Å³ per atom, which is 16 meV per atom lower, and which the energy above the hull doesn't count."]}, "run_times": {"this_property": ["Our DFT code, r²SCAN+rVV10 single point with Bader charges (8 atoms, 462 k-points): 43 s on 16 vCPUs (AMD EPYC)."]}}